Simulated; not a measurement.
{"formula": "Sr2SbI", "space_group": "R-3m", "property": "orbital make-up of the electronic states", "method": {"name": "r²SCAN+rVV10, with Löwdin's projections of the states", "program": "our DFT code", "known_error": "In our tests on 61 crystals, our DFT code and VASP agreed within 0.05 eV on a centre and 1 point on a share nine times in ten, but another choice of orbitals often changes a share by 10 to 60% of itself, and typically moves a centre by 0.1 eV, or by 0.3 for an early metal's d and 0.7 for a metal's p."}, "notes": ["Our DFT code projects the states on free atoms' orbitals, made orthogonal by Löwdin's method, and our own script averages over energy, so counts and shares are approximate.", "A shell's centre is the mean energy of the middle 80% of its filled states, over all its element's atoms, and its marks are the means around their 10% and 90% points. Its count includes its share of the bonds, so a formally empty shell has one too.", "Energies are from the valence-band top, and states are counted down to −17 eV. A shell may have gaps between its marks, so its centre is a mean and needn't be a level. Weight in a distant band can pull a mark far out, and the centre too.", "The shares of the highest filled and the lowest empty state are means over any states that are degenerate with them. Those within 0.3 eV can differ, since a flatter band nearby can outweigh that state.", "The rest of the states lies in shells that aren't named, such as most elements' outer s, or in no orbital, as between the atoms. Most metals' empty p shells aren't projected on, so their neighbours' counts and shares take in part of that weight.", "The empty d shell of Sr is projected on for the shares, and not for the counts.", "The d shell of Sr is wide enough to take in part of the neighbours' states, so its weight in the filled states can be too high.", "These states are calculated without spin–orbit coupling, which would split I 5p and Sb 5p.", "The remaining notes are on the crystal's structure and ground state.", "The gap in r²SCAN+rVV10 is typically 20 to 30% too narrow, by our tests.", "With spin–orbit coupling a gap in r²SCAN+rVV10 is usually too narrow, so it needn't be nearer the real one than the gap without."], "structure": {"cell": {"a": 4.83, "c": 23.334}, "sites": [["Sr", "6c", 0, 0, 0.2624], ["Sb", "3a", 0, 0, 0], ["I", "3b", 0, 0, 0.5]], "relaxed_in": "r²SCAN+rVV10", "starting_structure": "a calculated one, made by putting other elements into a structure from the Materials Project or the Crystallography Open Database and relaxing it with the learned potential PET-OMat"}, "values": {"filled_shells": {"Sb 5s": {"electrons_per_atom": 1.8, "centre_eV": -7.67, "lower_mark_eV": -7.9, "upper_mark_eV": -7.4}, "Sb 5p": {"electrons_per_atom": 5.0, "centre_eV": -0.73, "lower_mark_eV": -1.4, "upper_mark_eV": -0.2}, "I 5p": {"electrons_per_atom": 5.7, "centre_eV": -4.01, "lower_mark_eV": -4.5, "upper_mark_eV": -3.6}}, "shares_within_0.3_eV_of_the_valence_band_top_percent": {"Sb 5p": 68, "Sr 4d": 29, "I 5p": 1, "the rest": 2}, "shares_within_0.3_eV_of_the_conduction_band_bottom_percent": {"Sr 4d": 92, "Sb 5p": 1, "I 5p": 1, "the rest": 6}, "shares_of_the_highest_filled_state_percent": {"Sb 5p": 67, "Sr 4d": 28, "I 5p": 4, "the rest": 1}, "shares_of_the_lowest_empty_state_percent": {"Sr 4d": 95, "the rest": 5}}, "ground_state": {"method": "r²SCAN+rVV10", "program": "our DFT code", "energy_above_hull_meV_per_atom": 9, "magnetic_order": "none"}, "notes_on_the_results": {"notes": ["The remaining notes are on the crystal's structure and ground state.", "The crystal lies 9 meV per atom above another structure of this formula, one from OQMD in space group C2/c."]}, "run_times": {"this_property": ["Our DFT code, r²SCAN+rVV10 single point with density of states, 2 runs (4 atoms, 6×6×6 k-mesh, 14×14×14 k-mesh for the density of states): 7 to 11 s each on 16 vCPUs.", "Of these, the runs added for the analysis of the shells (methods run: r²SCAN+rVV10) used 2.9 vCPU-minutes.", "Of these, the runs added for the analysis of the band edges (methods run: r²SCAN+rVV10) used 1.9 vCPU-minutes.", "A calculation may also rest on runs that weren't added for it."]}}